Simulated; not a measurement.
{"formula": "CaLa2Se3", "space_group": "Immm", "property": "Bader charges", "method": {"name": "r²SCAN+rVV10, with Bader's analysis of the density", "program": "our DFT code", "known_error": "In our tests on over 100 crystals, our DFT code's and VASP's mean charges of an element differed by 0.01 e in the median, and by about 0.3 e at most, in perchlorates, where our DFT code's match a calculation with all the electrons."}, "notes": ["A Bader charge is not an oxidation state: in a salt it's usually smaller, and in an alloy it also counts how the atoms share the space.", "Our own script averages the atoms' charges, and gives any maximum of the density on a bond between two like atoms of a non-metal or metalloid to those atoms.", "Electrons between the atoms, as in an electride, count as an atom's unless the density has a maximum there."], "caution": "The crystal's structure or ground state is in some doubt; see the notes after the results.", "values": {"mean_charges_e": {"Ca": 1.45, "La": 1.56, "Se": -1.52}, "mean_basin_volumes_Å3": {"Ca": 14.0, "La": 23.5, "Se": 34.4}}, "structure": {"cell": {"a": 4.226, "b": 6.034, "c": 12.866}, "sites": [["Ca", "2a", 0, 0, 0], ["La", "4i", 0, 0, 0.3323], ["Se", "2d", 0.5, 0, 0.5], ["Se", "4j", 0.5, 0, 0.1587]], "relaxed_in": "r²SCAN+rVV10", "starting_structure": "a calculated one from the Alexandria database"}, "ground_state": {"method": "r²SCAN+rVV10", "program": "our DFT code", "energy_above_hull_meV_per_atom": 40, "magnetic_order": "none"}, "notes_on_the_results": {"notes": ["The remaining notes are on the crystal's structure and ground state.", "Another structure of this formula, one from OQMD in space group P-3m1, lies 19 meV per atom below the crystal."]}, "run_times": {"this_property": ["Our DFT code, r²SCAN+rVV10 single point with Bader charges (6 atoms, 540 k-points): 16 s on 4 vCPUs (AMD EPYC)."]}}